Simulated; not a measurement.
{"formula": "VTe2", "space_group": "C2/m", "property": "electric field gradients and quadrupole couplings", "method": {"name": "r²SCAN+rVV10", "program": "dft", "known_error": "In our tests on 74 crystals, none a known magnet or with a U, 83 quadrupole couplings lay typically 10% from the measured ones, but small ones can be far off, and in four salts with nearly degenerate d orbitals Fe's Mössbauer splittings were mostly 1.6 to 3 times too large."}, "notes": ["The gradients are for atoms at rest. Vzz is the tensor's principal value of largest size. A coupling is the size of eQVzz/h, for the isotope's tabulated quadrupole moment Q (Stone, IAEA, INDC(NDS)-0833, 2021).", "Spin–orbit coupling is left out, which can move the gradients at and beside Te. In our tests it moved some heavy elements' by next to nothing, and Bi's in Bi₂Se₃ by over half.", "The gradients are those of the magnetic state, whose order, uneven filling of the orbitals or slight distortion can give a site a gradient or an asymmetry that the structure's symmetry forbids. Where it makes a site's atoms differ, the largest is given. An NQR line leaves out the hyperfine field of that order, which would split it.", "The remaining notes are on the crystal's structure and ground state.", "r²SCAN+rVV10 can give a metal moments that are too large, or that the real one lacks, and can choose the wrong order.", "r²SCAN's large moments on V made several metals' volumes over 5% too large in our tests."], "caution": "Some of these results are doubtful; see the notes after them.", "structure": {"cell": {"a": 6.256, "b": 3.823, "c": 6.493, "beta": 90.73}, "sites": [["V", "2a", 0, 0, 0], ["Te", "4i", 0.3335, 0, 0.7443]], "relaxed_in": "r²SCAN+rVV10", "starting_structure": "a calculated one from the Materials Project"}, "values": {"sites": {"V": {"Vzz_1e21_V_per_m2": 3.13, "asymmetry": 0.78, "Vzz_axis": "at 26° to its shortest bond (to Te)", "isotope": "51V", "quadrupole_coupling_size_MHz": 3.94, "highest_NQR_line_MHz": 0.789}, "Te": {"Vzz_1e21_V_per_m2": -13.3, "asymmetry": 0.3}}}, "ground_state": {"method": "r²SCAN+rVV10", "program": "dft", "energy_above_hull_meV_per_atom": 99, "magnetic_order": "ferromagnetic", "kind_of_order_is_decided_in_this_method": false}, "notes_on_the_results": {"notes": ["By Löwdin's projections, V's d orbitals hold 3.87 electrons, and dxy + dx²−y² − (dxz + dyz)/2 − dz² is +0.18, with z along the axis of Vzz. These counts move charge from anions to cations, so they compare only between sites with like neighbours, and to about 0.03 electron. A positive imbalance makes Vzz more positive, but uneven p orbitals, which aren't counted, often outweigh it.", "At Te, a coarser mesh of k-points may change the gradient by up to a quarter, or by 0.04 × 10²¹ V/m² where it is small.", "The remaining notes are on the crystal's structure and ground state.", "The crystal's relaxation began in space group P-3m1 with 3 atoms in the primitive cell, and didn't keep that symmetry.", "The crystal lies 99 meV per atom above another structure of this formula, one built by analogy with a form of MnTe₂, in space group Pa-3.", "The magnetic order is undecided, since the lowest states are too close to rank with confidence."]}, "run_times": {"this_property": ["r²SCAN+rVV10 single point with electric field gradients, 2 runs (3 atoms, spin-polarised): 62 s (4,860 k-points) and 3.4 min (12,960 k-points) on 16 vCPUs (Intel Xeon).", "r²SCAN+rVV10 single point (3 atoms, 2,916 k-points, spin-polarised): 32 s on 16 vCPUs (AMD EPYC).", "Together these used 80 vCPU-minutes."]}}